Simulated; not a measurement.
{"material": "amorphous Sr₀.₈Ge₀.₂O₁.₂ on 4H-SiC", "family": "amorphous insulators on GaN and silicon carbide", "design": {"channel": "4H-SiC", "host": "Sr", "guest": "Ge", "share": 0.2, "nitrogen": 0}, "what": "one periodic stack of amorphous Sr₀.₈Ge₀.₂O₁.₂ and 4H-SiC(0001), with two interfaces", "formula": "Sr36C120Ge9H24O66Si120", "method": "Quenched from the melt with the learned potential PET-MAD, and partly relaxed in r²SCAN with the channel's inner planes held. The barriers use this stack's line-up, HSE06 edges for the channel, and dielectric-dependent PBE0 edges for the vibrating glass. The channel is two mirrored halves, whose backs are capped with hydrogen and face each other across a gap.", "check_against_measurements": {"summary": "Barriers for holes were compared with 18 photoemission values from three groups, mostly of simple oxides on GaN. A change of insulator within one group's values was 0.63 eV off, against 1.03 eV for predicting no change, but among the metal oxides alone it was hardly better than predicting no change. Barriers for electrons failed the same check (1.6 eV off, no better than no change), and oxynitrides, the interface's own dipole and the other properties are unchecked.", "properties": {"barrier for holes": {"bar": "missed, with an error in a change of 0.63 eV, where 0.5 was allowed and predicting no change gives 1.03", "least_change_taken_as_resolved": "0.65 eV"}}, "failed": {"barrier for electrons": "an error in a change of 1.63 eV, against a bar of 0.50 and 1.60 for predicting no change"}}, "known_limit": "Against 12 measured cases on GaN and SiC, ten of this method's conduction edges were within about 0.8 eV, as often high as low. MgO's was about 3 eV too low, and that of an oxide of Al and Ti 1.5 eV too high. So a change in the barrier for electrons between insulators was no better than predicting none.", "caveats": ["By our own rule, a cell is partly crystallised if its cations' strongest Bragg peak is over half a perfect crystal's. Glassy ones have 0.15 to 0.4 of it, and some lie between.", "The hybrid's gaps of these glasses can miss those of real films by about 2 eV either way. Silica's is 9.9 eV against a measured 8.9 (Afanas'ev and Stesmans, 2000), and MgO's barriers on GaN are 2.3 eV for holes and 0.1 for electrons, against a measured 1.2 and 2.8 (Supardan and colleagues, 2019)."], "quench_ps": 13.8, "partly_crystallised": false, "strongest_bragg_peak_of_the_cations": 0.209, "barriers_ev": {"electrons": 0.866, "holes": 0.743}, "r2scan_gap_at_one_k_point_ev": 0.015, "largest_force_left_ev_angstrom": 0.338, "structure_from_learned_potential": {"lattice_angstrom": [[9.228, 5.328, 0.0], [-9.228, 5.328, 0.0], [0.0, 0.0, 49.397]], "sites_fractional": [["Si", 0.999, 0.5012, 0.5534], ["Si", 0.1645, 0.8326, 0.5574], ["Si", 0.9976, 0.9999, 0.5577], ["Si", 0.1671, 0.3315, 0.558], ["Si", 0.3312, 0.667, 0.5572], ["Si", 0.3374, 0.1718, 0.5564], ["Si", 0.5007, 0.5025, 0.5467], ["Si", 0.6626, 0.8368, 0.5566], ["Si", 0.4972, 0.9983, 0.5563], ["Si", 0.669, 0.3356, 0.553], ["Si", 0.8365, 0.6678, 0.5545], ["Si", 0.8306, 0.1701, 0.5581], ["C", 0.1665, 0.6679, 0.5425], ["C", 0.3313, 0.0013, 0.5431], ["C", 0.1673, 0.1671, 0.5433], ["C", 0.3321, 0.4997, 0.5424], ["C", 0.4966, 0.8318, 0.5421], ["C", 0.5021, 0.3359, 0.541], ["C", 0.669, 0.6701, 0.5424], ["C", 0.8317, 0.0026, 0.5435], ["C", 0.6649, 0.1669, 0.5421], ["C", 0.8328, 0.5021, 0.5399], ["C", 0.9993, 0.8345, 0.5425], ["C", 0.0012, 0.3337, 0.5432], ["Si", 0.1668, 0.6675, 0.5044], ["Si", 0.3321, 0.9996, 0.5049], ["Si", 0.1658, 0.1658, 0.5051], ["Si", 0.3317, 0.4997, 0.5036], ["Si", 0.4993, 0.8336, 0.5045], ["Si", 0.4999, 0.3324, 0.5028], ["Si", 0.6683, 0.6686, 0.5034], ["Si", 0.8331, 0.0013, 0.5052], ["Si", 0.6667, 0.1659, 0.5044], ["Si", 0.8342, 0.5005, 0.503], ["Si", 0.0007, 0.8341, 0.5046], ["Si", 0.9999, 0.3326, 0.5047], ["C", 0.1667, 0.5, 0.4912], ["C", 0.3333, 0.8333, 0.4912], ["C", 0.1667, 1.0, 0.4912], ["C", 0.3333, 0.3333, 0.4912], ["C", 0.5, 0.6667, 0.4912], ["C", 0.5, 0.1667, 0.4912], ["C", 0.6667, 0.5, 0.4912], ["C", 0.8333, 0.8333, 0.4912], ["C", 0.6667, 1.0, 0.4912], ["C", 0.8333, 0.3333, 0.4912], ["C", 0.0, 0.6667, 0.4912], ["C", 0.0, 0.1667, 0.4912], ["Si", 0.1667, 0.5, 0.4528], ["Si", 0.3333, 0.8333, 0.4528], ["Si", 0.1667, 1.0, 0.4528], ["Si", 0.3333, 0.3333, 0.4528], ["Si", 0.5, 0.6667, 0.4528], ["Si", 0.5, 0.1667, 0.4528], ["Si", 0.6667, 0.5, 0.4528], ["Si", 0.8333, 0.8333, 0.4528], ["Si", 0.6667, 1.0, 0.4528], ["Si", 0.8333, 0.3333, 0.4528], ["Si", 0.0, 0.6667, 0.4528], ["Si", 0.0, 0.1667, 0.4528], ["C", 0.1667, 0.6667, 0.4401], ["C", 0.3333, 0.0, 0.4401], ["C", 0.1667, 0.1667, 0.4401], ["C", 0.3333, 0.5, 0.4401], ["C", 0.5, 0.8333, 0.4401], ["C", 0.5, 0.3333, 0.4401], ["C", 0.6667, 0.6667, 0.4401], ["C", 0.8333, 0.0, 0.4401], ["C", 0.6667, 0.1667, 0.4401], ["C", 0.8333, 0.5, 0.4401], ["C", 0.0, 0.8333, 0.4401], ["C", 0.0, 0.3333, 0.4401], ["Si", 0.1667, 0.6667, 0.4018], ["Si", 0.3333, 0.0, 0.4018], ["Si", 0.1667, 0.1667, 0.4018], ["Si", 0.3333, 0.5, 0.4018], ["Si", 0.5, 0.8333, 0.4018], ["Si", 0.5, 0.3333, 0.4018], ["Si", 0.6667, 0.6667, 0.4018], ["Si", 0.8333, 0.0, 0.4018], ["Si", 0.6667, 0.1667, 0.4018], ["Si", 0.8333, 0.5, 0.4018], ["Si", 0.0, 0.8333, 0.4018], ["Si", 0.0, 0.3333, 0.4018], ["C", 1.0, 0.5, 0.3892], ["C", 0.1667, 0.8333, 0.3892], ["C", 0.0, 0.0, 0.3892], ["C", 0.1667, 0.3333, 0.3892], ["C", 0.3333, 0.6667, 0.3892], ["C", 0.3333, 0.1667, 0.3892], ["C", 0.5, 0.5, 0.3892], ["C", 0.6667, 0.8333, 0.3892], ["C", 0.5, 1.0, 0.3892], ["C", 0.6667, 0.3333, 0.3892], ["C", 0.8333, 0.6667, 0.3892], ["C", 0.8333, 0.1667, 0.3892], ["Si", 1.0, 0.5, 0.3509], ["Si", 0.1667, 0.8333, 0.3509], ["Si", 0.0, 0.0, 0.3509], ["Si", 0.1667, 0.3333, 0.3509], ["Si", 0.3333, 0.6667, 0.3509], ["Si", 0.3333, 0.1667, 0.3509], ["Si", 0.5, 0.5, 0.3509], ["Si", 0.6667, 0.8333, 0.3509], ["Si", 0.5, 1.0, 0.3509], ["Si", 0.6667, 0.3333, 0.3509], ["Si", 0.8333, 0.6667, 0.3509], ["Si", 0.8333, 0.1667, 0.3509], ["C", 0.1667, 0.6667, 0.3381], ["C", 0.3333, 0.0, 0.3381], ["C", 0.1667, 0.1667, 0.3381], ["C", 0.3333, 0.5, 0.3381], ["C", 0.5, 0.8333, 0.3381], ["C", 0.5, 0.3333, 0.3381], ["C", 0.6667, 0.6667, 0.3381], ["C", 0.8333, 0.0, 0.3381], ["C", 0.6667, 0.1667, 0.3381], ["C", 0.8333, 0.5, 0.3381], ["C", 0.0, 0.8333, 0.3381], ["C", 0.0, 0.3333, 0.3381], ["H", 0.1667, 0.6667, 0.3165], ["H", 0.3333, 0.0, 0.3165], ["H", 0.1667, 0.1667, 0.3165], ["H", 0.3333, 0.5, 0.3165], ["H", 0.5, 0.8333, 0.3165], ["H", 0.5, 0.3333, 0.3165], ["H", 0.6667, 0.6667, 0.3165], ["H", 0.8333, 0.0, 0.3165], ["H", 0.6667, 0.1667, 0.3165], ["H", 0.8333, 0.5, 0.3165], ["H", 0.0, 0.8333, 0.3165], ["H", 0.0, 0.3333, 0.3165], ["Si", 0.0047, 0.5075, 0.9984], ["Si", 0.1683, 0.8385, 0.0018], ["Si", 0.9991, 0.001, 0.0006], ["Si", 0.166, 0.336, 0.9989], ["Si", 0.3365, 0.6746, 0.9973], ["Si", 0.3298, 0.1671, 0.0014], ["Si", 0.4978, 0.5023, 0.0007], ["Si", 0.6666, 0.8374, 0.0001], ["Si", 0.5, 0.0063, 0.9974], ["Si", 0.6672, 0.337, 0.9979], ["Si", 0.8316, 0.6665, 0.0001], ["Si", 0.8361, 0.1747, 0.9965], ["C", 0.1708, 0.6728, 0.0126], ["C", 0.3351, 0.0039, 0.0139], ["C", 0.1641, 0.1679, 0.0136], ["C", 0.333, 0.5046, 0.0123], ["C", 0.5017, 0.8393, 0.012], ["C", 0.4983, 0.3351, 0.0124], ["C", 0.6661, 0.6689, 0.0133], ["C", 0.8339, 0.0045, 0.0117], ["C", 0.6678, 0.1705, 0.0114], ["C", 0.8336, 0.5026, 0.0125], ["C", 0.9971, 0.8331, 0.0134], ["C", 0.0008, 0.3378, 0.0122], ["Si", 0.1677, 0.6677, 0.0505], ["Si", 0.334, 0.0003, 0.0512], ["Si", 0.1659, 0.1671, 0.0511], ["Si", 0.3329, 0.5011, 0.0503], ["Si", 0.5001, 0.8346, 0.0501], ["Si", 0.4999, 0.3334, 0.0506], ["Si", 0.6664, 0.6669, 0.051], ["Si", 0.8335, 0.0016, 0.0503], ["Si", 0.6673, 0.1674, 0.0497], ["Si", 0.8334, 0.4998, 0.0503], ["Si", 0.9995, 0.8328, 0.0512], ["Si", 0.9996, 0.3339, 0.05], ["C", 0.1667, 0.5, 0.0636], ["C", 0.3333, 0.8333, 0.0636], ["C", 0.1667, 1.0, 0.0636], ["C", 0.3333, 0.3333, 0.0636], ["C", 0.5, 0.6667, 0.0636], ["C", 0.5, 0.1667, 0.0636], ["C", 0.6667, 0.5, 0.0636], ["C", 0.8333, 0.8333, 0.0636], ["C", 0.6667, 1.0, 0.0636], ["C", 0.8333, 0.3333, 0.0636], ["C", 0.0, 0.6667, 0.0636], ["C", 0.0, 0.1667, 0.0636], ["Si", 0.1667, 0.5, 0.1019], ["Si", 0.3333, 0.8333, 0.1019], ["Si", 0.1667, 1.0, 0.1019], ["Si", 0.3333, 0.3333, 0.1019], ["Si", 0.5, 0.6667, 0.1019], ["Si", 0.5, 0.1667, 0.1019], ["Si", 0.6667, 0.5, 0.1019], ["Si", 0.8333, 0.8333, 0.1019], ["Si", 0.6667, 1.0, 0.1019], ["Si", 0.8333, 0.3333, 0.1019], ["Si", 0.0, 0.6667, 0.1019], ["Si", 0.0, 0.1667, 0.1019], ["C", 0.1667, 0.6667, 0.1147], ["C", 0.3333, 0.0, 0.1147], ["C", 0.1667, 0.1667, 0.1147], ["C", 0.3333, 0.5, 0.1147], ["C", 0.5, 0.8333, 0.1147], ["C", 0.5, 0.3333, 0.1147], ["C", 0.6667, 0.6667, 0.1147], ["C", 0.8333, 0.0, 0.1147], ["C", 0.6667, 0.1667, 0.1147], ["C", 0.8333, 0.5, 0.1147], ["C", 0.0, 0.8333, 0.1147], ["C", 0.0, 0.3333, 0.1147], ["Si", 0.1667, 0.6667, 0.1529], ["Si", 0.3333, 0.0, 0.1529], ["Si", 0.1667, 0.1667, 0.1529], ["Si", 0.3333, 0.5, 0.1529], ["Si", 0.5, 0.8333, 0.1529], ["Si", 0.5, 0.3333, 0.1529], ["Si", 0.6667, 0.6667, 0.1529], ["Si", 0.8333, 0.0, 0.1529], ["Si", 0.6667, 0.1667, 0.1529], ["Si", 0.8333, 0.5, 0.1529], ["Si", 0.0, 0.8333, 0.1529], ["Si", 0.0, 0.3333, 0.1529], ["C", 1.0, 0.5, 0.1656], ["C", 0.1667, 0.8333, 0.1656], ["C", 0.0, 0.0, 0.1656], ["C", 0.1667, 0.3333, 0.1656], ["C", 0.3333, 0.6667, 0.1656], ["C", 0.3333, 0.1667, 0.1656], ["C", 0.5, 0.5, 0.1656], ["C", 0.6667, 0.8333, 0.1656], ["C", 0.5, 1.0, 0.1656], ["C", 0.6667, 0.3333, 0.1656], ["C", 0.8333, 0.6667, 0.1656], ["C", 0.8333, 0.1667, 0.1656], ["Si", 1.0, 0.5, 0.2039], ["Si", 0.1667, 0.8333, 0.2039], ["Si", 0.0, 0.0, 0.2039], ["Si", 0.1667, 0.3333, 0.2039], ["Si", 0.3333, 0.6667, 0.2039], ["Si", 0.3333, 0.1667, 0.2039], ["Si", 0.5, 0.5, 0.2039], ["Si", 0.6667, 0.8333, 0.2039], ["Si", 0.5, 1.0, 0.2039], ["Si", 0.6667, 0.3333, 0.2039], ["Si", 0.8333, 0.6667, 0.2039], ["Si", 0.8333, 0.1667, 0.2039], ["C", 0.1667, 0.6667, 0.2167], ["C", 0.3333, 0.0, 0.2167], ["C", 0.1667, 0.1667, 0.2167], ["C", 0.3333, 0.5, 0.2167], ["C", 0.5, 0.8333, 0.2167], ["C", 0.5, 0.3333, 0.2167], ["C", 0.6667, 0.6667, 0.2167], ["C", 0.8333, 0.0, 0.2167], ["C", 0.6667, 0.1667, 0.2167], ["C", 0.8333, 0.5, 0.2167], ["C", 0.0, 0.8333, 0.2167], ["C", 0.0, 0.3333, 0.2167], ["H", 0.1667, 0.6667, 0.2383], ["H", 0.3333, 0.0, 0.2383], ["H", 0.1667, 0.1667, 0.2383], ["H", 0.3333, 0.5, 0.2383], ["H", 0.5, 0.8333, 0.2383], ["H", 0.5, 0.3333, 0.2383], ["H", 0.6667, 0.6667, 0.2383], ["H", 0.8333, 0.0, 0.2383], ["H", 0.6667, 0.1667, 0.2383], ["H", 0.8333, 0.5, 0.2383], ["H", 0.0, 0.8333, 0.2383], ["H", 0.0, 0.3333, 0.2383], ["Sr", 0.4769, 0.2558, 0.9312], ["Sr", 0.9309, 0.1934, 0.8639], ["O", 0.6883, 0.361, 0.5857], ["O", 0.6832, 0.3461, 0.8954], ["O", 0.67, 0.8257, 0.9668], ["O", 0.3614, 0.9526, 0.6465], ["O", 0.9864, 0.6066, 0.9007], ["O", 0.0523, 0.6345, 0.6848], ["Sr", 0.0052, 0.283, 0.6268], ["Sr", 0.2568, 0.3403, 0.8069], ["O", 0.3359, 0.3265, 0.9047], ["Sr", 0.3087, 0.4976, 0.9329], ["O", 0.7343, 0.3772, 0.7618], ["Sr", 0.5573, 0.4539, 0.7467], ["O", 0.2931, 0.6556, 0.8978], ["O", 0.9754, 0.921, 0.7706], ["Sr", 0.5112, 0.5323, 0.8735], ["O", 0.9645, 0.6577, 0.8169], ["O", 0.6815, 0.1681, 0.8504], ["Sr", 0.7579, 0.4471, 0.6747], ["O", 0.5091, 0.5135, 0.967], ["Sr", 0.8556, 0.3937, 0.9337], ["Sr", 0.9124, 0.8622, 0.8291], ["Sr", 0.3029, 0.8048, 0.7079], ["O", 0.0132, 0.9872, 0.9673], ["O", 0.4085, 0.3757, 0.7084], ["O", 0.4809, 0.009, 0.9655], ["Ge", 0.5737, 0.6592, 0.8027], ["O", 0.1539, 0.8193, 0.5896], ["O", 0.0458, 0.1433, 0.8287], ["Ge", 0.1264, 0.7218, 0.8348], ["O", 0.8202, 0.6729, 0.9665], ["O", 0.7576, 0.6685, 0.724], ["O", 0.3067, 0.1427, 0.9686], ["O", 0.043, 0.3762, 0.9017], ["O", 0.1322, 0.8601, 0.8549], ["O", 0.5617, 0.6641, 0.6436], ["O", 0.1729, 0.329, 0.9669], ["Sr", 0.5157, 0.9238, 0.8245], ["Sr", 0.1336, 0.7244, 0.638], ["Ge", 0.5738, 0.2084, 0.8723], ["O", 0.8965, 0.4796, 0.6287], ["O", 0.1789, 0.9494, 0.9253], ["Sr", 0.204, 0.0309, 0.6174], ["O", 0.3606, 0.2515, 0.776], ["Ge", 0.019, 0.0474, 0.665], ["O", 0.8641, 0.0381, 0.6498], ["O", 0.3431, 0.6849, 0.9651], ["O", 0.2925, 0.0073, 0.7238], ["O", 0.4453, 0.0683, 0.8925], ["Sr", 0.9175, 0.1059, 0.7841], ["Sr", 0.2261, 0.1017, 0.8772], ["O", 0.8303, 0.1916, 0.5901], ["Sr", 0.7981, 0.8072, 0.623], ["Sr", 0.3728, 0.867, 0.9262], ["O", 0.0089, 0.0544, 0.7002], ["Sr", 0.5732, 0.2861, 0.8018], ["O", 0.7621, 0.6864, 0.8626], ["Sr", 0.5771, 0.1778, 0.6211], ["O", 0.9953, 0.9906, 0.5898], ["O", 0.9732, 0.036, 0.8906], ["Sr", 0.5778, 0.1229, 0.7424], ["O", 0.6398, 0.2242, 0.6968], ["O", 0.497, 0.9933, 0.5882], ["Ge", 0.8763, 0.4955, 0.5945], ["O", 0.4923, 0.6383, 0.7702], ["Sr", 0.4762, 0.6081, 0.6892], ["O", 0.6519, 0.8185, 0.5884], ["Sr", 0.8865, 0.6488, 0.7707], ["O", 0.6888, 0.8519, 0.8067], ["O", 0.5428, 0.846, 0.7111], ["O", 0.846, 0.1797, 0.9643], ["Sr", 0.4702, 0.8069, 0.6218], ["O", 0.8359, 0.6448, 0.5876], ["Ge", 0.1663, 0.9546, 0.9599], ["O", 0.0171, 0.5292, 0.9669], ["O", 0.6676, 0.5643, 0.8005], ["O", 0.4926, 0.043, 0.788], ["O", 0.6443, 0.6571, 0.919], ["O", 0.807, 0.1169, 0.7418], ["Sr", 0.0165, 0.1603, 0.933], ["O", 0.6635, 0.3462, 0.9659], ["Sr", 0.7044, 0.8435, 0.7449], ["Sr", 0.3952, 0.1718, 0.683], ["O", 0.085, 0.5539, 0.8533], ["O", 0.1133, 0.7041, 0.7487], ["O", 0.2254, 0.5539, 0.654], ["Sr", 0.188, 0.2561, 0.7307], ["O", 0.2675, 0.7661, 0.8129], ["Sr", 0.0114, 0.8257, 0.7122], ["O", 0.1788, 0.3373, 0.5901], ["O", 0.1061, 0.3579, 0.7715], ["O", 0.5385, 0.339, 0.647], ["O", 0.0179, 0.884, 0.6556], ["O", 0.9479, 0.3346, 0.6796], ["Sr", 0.8138, 0.5066, 0.8545], ["O", 0.3738, 0.205, 0.588], ["O", 0.1741, 0.1948, 0.6501], ["O", 0.4977, 0.2904, 0.8513], ["O", 0.2025, 0.5104, 0.7123], ["Ge", 0.11, 0.5568, 0.8895], ["Sr", 0.2382, 0.9767, 0.7721], ["Sr", 0.9364, 0.3835, 0.7385], ["O", 0.3179, 0.6483, 0.5889], ["Sr", 0.91, 0.7897, 0.9012], ["O", 0.438, 0.5861, 0.8277], ["Sr", 0.2518, 0.6216, 0.772], ["Ge", 0.6635, 0.6699, 0.953], ["Sr", 0.3975, 0.4244, 0.6257], ["Sr", 0.7583, 0.0802, 0.6923], ["Ge", 0.1076, 0.5, 0.6823]]}, "structure_after_r2scan": {"lattice_angstrom": [[9.228, 5.328, 0.0], [-9.228, 5.328, 0.0], [0.0, 0.0, 49.397]], "sites_fractional": [["Si", 0.9978, 0.4988, 0.5533], ["Si", 0.1641, 0.8294, 0.5569], ["Si", 0.0012, 0.9999, 0.5579], ["Si", 0.1682, 0.332, 0.5574], ["Si", 0.3308, 0.6663, 0.5573], ["Si", 0.3374, 0.1731, 0.5566], ["Si", 0.5004, 0.5012, 0.5474], ["Si", 0.6655, 0.8355, 0.5565], ["Si", 0.4982, 0.9995, 0.557], ["Si", 0.6675, 0.3334, 0.5527], ["Si", 0.8354, 0.6641, 0.5544], ["Si", 0.8315, 0.1685, 0.5579], ["C", 0.1656, 0.6653, 0.5422], ["C", 0.33, 1.0, 0.5434], ["C", 0.1665, 0.1653, 0.543], ["C", 0.332, 0.4994, 0.5425], ["C", 0.497, 0.832, 0.5429], ["C", 0.5011, 0.3343, 0.5411], ["C", 0.6689, 0.6684, 0.5425], ["C", 0.8329, 0.0012, 0.5436], ["C", 0.6639, 0.1645, 0.5422], ["C", 0.8318, 0.4992, 0.5398], ["C", 0.9982, 0.832, 0.5425], ["C", 0.0003, 0.3314, 0.5431], ["Si", 0.1668, 0.6671, 0.5042], ["Si", 0.3324, 0.9998, 0.5049], ["Si", 0.1661, 0.1659, 0.5048], ["Si", 0.3324, 0.5001, 0.5036], ["Si", 0.4995, 0.8338, 0.5048], ["Si", 0.4999, 0.3327, 0.5028], ["Si", 0.668, 0.6679, 0.5034], ["Si", 0.8338, 0.0012, 0.5051], ["Si", 0.6667, 0.1656, 0.5043], ["Si", 0.834, 0.5003, 0.5028], ["Si", 0.0005, 0.8339, 0.5044], ["Si", 1.0, 0.3325, 0.5046], ["C", 0.1667, 0.5, 0.4912], ["C", 0.3333, 0.8333, 0.4912], ["C", 0.1667, 1.0, 0.4912], ["C", 0.3333, 0.3333, 0.4912], ["C", 0.5, 0.6667, 0.4912], ["C", 0.5, 0.1667, 0.4912], ["C", 0.6667, 0.5, 0.4912], ["C", 0.8333, 0.8333, 0.4912], ["C", 0.6667, 1.0, 0.4912], ["C", 0.8333, 0.3333, 0.4912], ["C", 0.0, 0.6667, 0.4912], ["C", 0.0, 0.1667, 0.4912], ["Si", 0.1667, 0.5, 0.4528], ["Si", 0.3333, 0.8333, 0.4528], ["Si", 0.1667, 1.0, 0.4528], ["Si", 0.3333, 0.3333, 0.4528], ["Si", 0.5, 0.6667, 0.4528], ["Si", 0.5, 0.1667, 0.4528], ["Si", 0.6667, 0.5, 0.4528], ["Si", 0.8333, 0.8333, 0.4528], ["Si", 0.6667, 1.0, 0.4528], ["Si", 0.8333, 0.3333, 0.4528], ["Si", 0.0, 0.6667, 0.4528], ["Si", 0.0, 0.1667, 0.4528], ["C", 0.1667, 0.6667, 0.4401], ["C", 0.3333, 0.0, 0.4401], ["C", 0.1667, 0.1667, 0.4401], ["C", 0.3333, 0.5, 0.4401], ["C", 0.5, 0.8333, 0.4401], ["C", 0.5, 0.3333, 0.4401], ["C", 0.6667, 0.6667, 0.4401], ["C", 0.8333, 0.0, 0.4401], ["C", 0.6667, 0.1667, 0.4401], ["C", 0.8333, 0.5, 0.4401], ["C", 0.0, 0.8333, 0.4401], ["C", 0.0, 0.3333, 0.4401], ["Si", 0.1667, 0.6667, 0.4018], ["Si", 0.3333, 0.0, 0.4018], ["Si", 0.1667, 0.1667, 0.4018], ["Si", 0.3333, 0.5, 0.4018], ["Si", 0.5, 0.8333, 0.4018], ["Si", 0.5, 0.3333, 0.4018], ["Si", 0.6667, 0.6667, 0.4018], ["Si", 0.8333, 0.0, 0.4018], ["Si", 0.6667, 0.1667, 0.4018], ["Si", 0.8333, 0.5, 0.4018], ["Si", 0.0, 0.8333, 0.4018], ["Si", 0.0, 0.3333, 0.4018], ["C", 1.0, 0.5, 0.3892], ["C", 0.1667, 0.8333, 0.3892], ["C", 0.0, 0.0, 0.3892], ["C", 0.1667, 0.3333, 0.3892], ["C", 0.3333, 0.6667, 0.3892], ["C", 0.3333, 0.1667, 0.3892], ["C", 0.5, 0.5, 0.3892], ["C", 0.6667, 0.8333, 0.3892], ["C", 0.5, 1.0, 0.3892], ["C", 0.6667, 0.3333, 0.3892], ["C", 0.8333, 0.6667, 0.3892], ["C", 0.8333, 0.1667, 0.3892], ["Si", 1.0, 0.5, 0.3509], ["Si", 0.1667, 0.8333, 0.3509], ["Si", 0.0, 0.0, 0.3509], ["Si", 0.1667, 0.3333, 0.3509], ["Si", 0.3333, 0.6667, 0.3509], ["Si", 0.3333, 0.1667, 0.3509], ["Si", 0.5, 0.5, 0.3509], ["Si", 0.6667, 0.8333, 0.3509], ["Si", 0.5, 1.0, 0.3509], ["Si", 0.6667, 0.3333, 0.3509], ["Si", 0.8333, 0.6667, 0.3509], ["Si", 0.8333, 0.1667, 0.3509], ["C", 0.1667, 0.6667, 0.3381], ["C", 0.3333, 0.0, 0.3381], ["C", 0.1667, 0.1667, 0.3381], ["C", 0.3333, 0.5, 0.3381], ["C", 0.5, 0.8333, 0.3381], ["C", 0.5, 0.3333, 0.3381], ["C", 0.6667, 0.6667, 0.3381], ["C", 0.8333, 0.0, 0.3381], ["C", 0.6667, 0.1667, 0.3381], ["C", 0.8333, 0.5, 0.3381], ["C", 0.0, 0.8333, 0.3381], ["C", 0.0, 0.3333, 0.3381], ["H", 0.1667, 0.6667, 0.3165], ["H", 0.3333, 0.0, 0.3165], ["H", 0.1667, 0.1667, 0.3165], ["H", 0.3333, 0.5, 0.3165], ["H", 0.5, 0.8333, 0.3165], ["H", 0.5, 0.3333, 0.3165], ["H", 0.6667, 0.6667, 0.3165], ["H", 0.8333, 0.0, 0.3165], ["H", 0.6667, 0.1667, 0.3165], ["H", 0.8333, 0.5, 0.3165], ["H", 0.0, 0.8333, 0.3165], ["H", 0.0, 0.3333, 0.3165], ["Si", 0.0059, 0.5077, 0.9984], ["Si", 0.1688, 0.8362, 0.0021], ["Si", 0.0003, 0.9983, 0.0005], ["Si", 0.1654, 0.3324, 0.9984], ["Si", 0.3361, 0.6686, 0.9971], ["Si", 0.3316, 0.1663, 0.0011], ["Si", 0.4988, 0.4998, 0.0011], ["Si", 0.667, 0.8358, 0.9999], ["Si", 0.4983, 0.0025, 0.9971], ["Si", 0.6698, 0.3353, 0.9976], ["Si", 0.8331, 0.6659, 0.0001], ["Si", 0.8363, 0.1704, 0.9965], ["C", 0.1712, 0.6697, 0.0125], ["C", 0.3349, 0.0021, 0.014], ["C", 0.1642, 0.1656, 0.0133], ["C", 0.3314, 0.4991, 0.0122], ["C", 0.5001, 0.8349, 0.0116], ["C", 0.4996, 0.3326, 0.0122], ["C", 0.6662, 0.6669, 0.0132], ["C", 0.8341, 0.0014, 0.0116], ["C", 0.6663, 0.1661, 0.0111], ["C", 0.8325, 0.5002, 0.0125], ["C", 0.9973, 0.8307, 0.0135], ["C", 0.999, 0.3351, 0.0118], ["Si", 0.1683, 0.6676, 0.0506], ["Si", 0.3346, 0.0006, 0.0513], ["Si", 0.1664, 0.1671, 0.051], ["Si", 0.3328, 0.5004, 0.0504], ["Si", 0.5, 0.8343, 0.05], ["Si", 0.5004, 0.3331, 0.0507], ["Si", 0.667, 0.6671, 0.051], ["Si", 0.8338, 0.0013, 0.0503], ["Si", 0.6672, 0.1669, 0.0497], ["Si", 0.8338, 0.4999, 0.0505], ["Si", 0.9996, 0.8327, 0.0513], ["Si", 1.0, 0.3339, 0.05], ["C", 0.1667, 0.5, 0.0636], ["C", 0.3333, 0.8333, 0.0636], ["C", 0.1667, 1.0, 0.0636], ["C", 0.3333, 0.3333, 0.0636], ["C", 0.5, 0.6667, 0.0636], ["C", 0.5, 0.1667, 0.0636], ["C", 0.6667, 0.5, 0.0636], ["C", 0.8333, 0.8333, 0.0636], ["C", 0.6667, 1.0, 0.0636], ["C", 0.8333, 0.3333, 0.0636], ["C", 0.0, 0.6667, 0.0636], ["C", 0.0, 0.1667, 0.0636], ["Si", 0.1667, 0.5, 0.1019], ["Si", 0.3333, 0.8333, 0.1019], ["Si", 0.1667, 1.0, 0.1019], ["Si", 0.3333, 0.3333, 0.1019], ["Si", 0.5, 0.6667, 0.1019], ["Si", 0.5, 0.1667, 0.1019], ["Si", 0.6667, 0.5, 0.1019], ["Si", 0.8333, 0.8333, 0.1019], ["Si", 0.6667, 1.0, 0.1019], ["Si", 0.8333, 0.3333, 0.1019], ["Si", 0.0, 0.6667, 0.1019], ["Si", 0.0, 0.1667, 0.1019], ["C", 0.1667, 0.6667, 0.1147], ["C", 0.3333, 0.0, 0.1147], ["C", 0.1667, 0.1667, 0.1147], ["C", 0.3333, 0.5, 0.1147], ["C", 0.5, 0.8333, 0.1147], ["C", 0.5, 0.3333, 0.1147], ["C", 0.6667, 0.6667, 0.1147], ["C", 0.8333, 0.0, 0.1147], ["C", 0.6667, 0.1667, 0.1147], ["C", 0.8333, 0.5, 0.1147], ["C", 0.0, 0.8333, 0.1147], ["C", 0.0, 0.3333, 0.1147], ["Si", 0.1667, 0.6667, 0.1529], ["Si", 0.3333, 0.0, 0.1529], ["Si", 0.1667, 0.1667, 0.1529], ["Si", 0.3333, 0.5, 0.1529], ["Si", 0.5, 0.8333, 0.1529], ["Si", 0.5, 0.3333, 0.1529], ["Si", 0.6667, 0.6667, 0.1529], ["Si", 0.8333, 0.0, 0.1529], ["Si", 0.6667, 0.1667, 0.1529], ["Si", 0.8333, 0.5, 0.1529], ["Si", 0.0, 0.8333, 0.1529], ["Si", 0.0, 0.3333, 0.1529], ["C", 1.0, 0.5, 0.1656], ["C", 0.1667, 0.8333, 0.1656], ["C", 0.0, 0.0, 0.1656], ["C", 0.1667, 0.3333, 0.1656], ["C", 0.3333, 0.6667, 0.1656], ["C", 0.3333, 0.1667, 0.1656], ["C", 0.5, 0.5, 0.1656], ["C", 0.6667, 0.8333, 0.1656], ["C", 0.5, 1.0, 0.1656], ["C", 0.6667, 0.3333, 0.1656], ["C", 0.8333, 0.6667, 0.1656], ["C", 0.8333, 0.1667, 0.1656], ["Si", 1.0, 0.5, 0.2039], ["Si", 0.1667, 0.8333, 0.2039], ["Si", 0.0, 0.0, 0.2039], ["Si", 0.1667, 0.3333, 0.2039], ["Si", 0.3333, 0.6667, 0.2039], ["Si", 0.3333, 0.1667, 0.2039], ["Si", 0.5, 0.5, 0.2039], ["Si", 0.6667, 0.8333, 0.2039], ["Si", 0.5, 1.0, 0.2039], ["Si", 0.6667, 0.3333, 0.2039], ["Si", 0.8333, 0.6667, 0.2039], ["Si", 0.8333, 0.1667, 0.2039], ["C", 0.1667, 0.6667, 0.2167], ["C", 0.3333, 0.0, 0.2167], ["C", 0.1667, 0.1667, 0.2167], ["C", 0.3333, 0.5, 0.2167], ["C", 0.5, 0.8333, 0.2167], ["C", 0.5, 0.3333, 0.2167], ["C", 0.6667, 0.6667, 0.2167], ["C", 0.8333, 0.0, 0.2167], ["C", 0.6667, 0.1667, 0.2167], ["C", 0.8333, 0.5, 0.2167], ["C", 0.0, 0.8333, 0.2167], ["C", 0.0, 0.3333, 0.2167], ["H", 0.1667, 0.6667, 0.2383], ["H", 0.3333, 0.0, 0.2383], ["H", 0.1667, 0.1667, 0.2383], ["H", 0.3333, 0.5, 0.2383], ["H", 0.5, 0.8333, 0.2383], ["H", 0.5, 0.3333, 0.2383], ["H", 0.6667, 0.6667, 0.2383], ["H", 0.8333, 0.0, 0.2383], ["H", 0.6667, 0.1667, 0.2383], ["H", 0.8333, 0.5, 0.2383], ["H", 0.0, 0.8333, 0.2383], ["H", 0.0, 0.3333, 0.2383], ["Sr", 0.4875, 0.2168, 0.9314], ["Sr", 0.9323, 0.1648, 0.8636], ["O", 0.685, 0.3549, 0.5857], ["O", 0.7086, 0.2922, 0.8949], ["O", 0.6698, 0.8223, 0.9665], ["O", 0.364, 0.918, 0.6487], ["O", 0.0046, 0.5878, 0.9003], ["O", 0.0722, 0.6266, 0.6824], ["Sr", 0.0106, 0.2584, 0.6253], ["Sr", 0.268, 0.3251, 0.8071], ["O", 0.3579, 0.3064, 0.9043], ["Sr", 0.3206, 0.4729, 0.9324], ["O", 0.7323, 0.3375, 0.7609], ["Sr", 0.557, 0.4172, 0.7486], ["O", 0.3051, 0.628, 0.8966], ["O", 0.9869, 0.8926, 0.7618], ["Sr", 0.5222, 0.5153, 0.8743], ["O", 0.9642, 0.6384, 0.8185], ["O", 0.6721, 0.1029, 0.8491], ["Sr", 0.7689, 0.4319, 0.6798], ["O", 0.5099, 0.5082, 0.9676], ["Sr", 0.8679, 0.3759, 0.9342], ["Sr", 0.9314, 0.8471, 0.8384], ["Sr", 0.344, 0.8145, 0.697], ["O", 0.0172, 0.9819, 0.9672], ["O", 0.4023, 0.3385, 0.7109], ["O", 0.4727, 0.9984, 0.965], ["Ge", 0.5944, 0.6319, 0.8026], ["O", 0.1501, 0.8072, 0.589], ["O", 0.057, 0.1248, 0.8282], ["Ge", 0.1365, 0.6925, 0.8318], ["O", 0.8207, 0.6711, 0.9663], ["O", 0.7472, 0.6174, 0.7183], ["O", 0.3087, 0.1405, 0.9682], ["O", 0.0531, 0.3511, 0.9007], ["O", 0.1756, 0.8493, 0.8499], ["O", 0.5595, 0.6462, 0.643], ["O", 0.1629, 0.3183, 0.9662], ["Sr", 0.5104, 0.8648, 0.8226], ["Sr", 0.134, 0.6871, 0.6347], ["Ge", 0.5837, 0.1621, 0.8721], ["O", 0.881, 0.4564, 0.6291], ["O", 0.1839, 0.9369, 0.9259], ["Sr", 0.2234, 0.0113, 0.6171], ["O", 0.3556, 0.2063, 0.7769], ["Ge", 0.0283, 0.02, 0.6639], ["O", 0.8757, 0.0225, 0.6498], ["O", 0.3393, 0.6669, 0.9647], ["O", 0.2986, 0.9782, 0.7232], ["O", 0.4468, 0.0341, 0.8929], ["Sr", 0.929, 0.0639, 0.785], ["Sr", 0.2425, 0.0779, 0.8779], ["O", 0.8279, 0.1867, 0.5901], ["Sr", 0.8048, 0.7921, 0.6223], ["Sr", 0.3596, 0.8327, 0.9267], ["O", 0.0147, 0.0188, 0.6991], ["Sr", 0.5708, 0.2377, 0.8029], ["O", 0.7773, 0.6538, 0.8672], ["Sr", 0.611, 0.1852, 0.6225], ["O", 0.0049, 0.9913, 0.5902], ["O", 0.9808, 0.0008, 0.8886], ["Sr", 0.5872, 0.0863, 0.7416], ["O", 0.6294, 0.1796, 0.6936], ["O", 0.4948, 0.9987, 0.5893], ["Ge", 0.8727, 0.4854, 0.5948], ["O", 0.5187, 0.6212, 0.7697], ["Sr", 0.5031, 0.5819, 0.6907], ["O", 0.6611, 0.8203, 0.5885], ["Sr", 0.8861, 0.6141, 0.773], ["O", 0.724, 0.8204, 0.8067], ["O", 0.5683, 0.8326, 0.7099], ["O", 0.8444, 0.17, 0.964], ["Sr", 0.486, 0.8057, 0.6211], ["O", 0.836, 0.6376, 0.5876], ["Ge", 0.1719, 0.9498, 0.9604], ["O", 0.0142, 0.534, 0.9669], ["O", 0.6569, 0.5089, 0.8002], ["O", 0.4957, 0.9969, 0.7857], ["O", 0.6423, 0.6488, 0.9194], ["O", 0.8197, 0.0883, 0.743], ["Sr", 0.0105, 0.1382, 0.9322], ["O", 0.6701, 0.3412, 0.9653], ["Sr", 0.728, 0.817, 0.7422], ["Sr", 0.3924, 0.1524, 0.6825], ["O", 0.0951, 0.5281, 0.8519], ["O", 0.1005, 0.6671, 0.7483], ["O", 0.1958, 0.4945, 0.651], ["Sr", 0.1871, 0.1868, 0.7351], ["O", 0.2602, 0.7162, 0.8067], ["Sr", 0.0197, 0.7897, 0.7129], ["O", 0.1807, 0.3379, 0.5895], ["O", 0.1295, 0.331, 0.769], ["O", 0.5461, 0.3314, 0.6498], ["O", 0.0246, 0.86, 0.6524], ["O", 0.9585, 0.3294, 0.6905], ["Sr", 0.8222, 0.4742, 0.8565], ["O", 0.3676, 0.2061, 0.5883], ["O", 0.1856, 0.1694, 0.65], ["O", 0.5225, 0.2614, 0.8521], ["O", 0.2552, 0.5438, 0.709], ["Ge", 0.1224, 0.5314, 0.8881], ["Sr", 0.2414, 0.9279, 0.7728], ["Sr", 0.9491, 0.3531, 0.7416], ["O", 0.3168, 0.6503, 0.5893], ["Sr", 0.9136, 0.7595, 0.907], ["O", 0.461, 0.579, 0.8278], ["Sr", 0.2792, 0.6, 0.7614], ["Ge", 0.661, 0.6644, 0.9534], ["Sr", 0.3861, 0.4047, 0.6258], ["Sr", 0.7817, 0.0635, 0.6927], ["Ge", 0.1219, 0.4885, 0.6835]]}, "definitions": "The barrier for holes is the channel's valence edge less the insulator's, and that for electrons is the insulator's conduction edge less the channel's. By our own rule, the glass's valence edge passes over one filled level for every 20 anions, which in oxides usually puts it 0.2 to 0.7 eV under the highest, and with nitrogen can put it further. Its conduction edge passes over up to as many empty levels that are spread over fewer than ten atoms.", "run_times": ["r²SCAN and HSE06 on the channel's crystal (8 atoms): 8 s on 16 vCPUs (Intel Xeon).", "melt, quench and vibrations of the glass with PET-MAD, 6 runs (99 atoms): 1,596 to 2,831 s each on 4 vCPUs (AMD EPYC, Intel Xeon).", "r²SCAN relaxation of the glass in the DFT code, 6 runs (99 atoms): 202 to 524 s each on 16 vCPUs (AMD EPYC, Intel Xeon).", "levels of the glass in the DFT code, once with HSE06 and twice with dielectric-dependent PBE0, 6 runs (99 atoms): 250 to 460 s each on 16 vCPUs (AMD EPYC, Intel Xeon).", "melt and quench of the insulator on the channel with PET-MAD, 10 runs (279 atoms): 861 to 2,237 s each on 16 vCPUs (AMD EPYC, Intel Xeon).", "r²SCAN relaxation of the stack in the DFT code, 10 runs (375 atoms): 296 to 822 s each on 16 vCPUs (AMD EPYC, Intel Xeon)."]}